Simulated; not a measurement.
{"formula": "Pb3O(OH)2I2", "space_group": "C2/m", "property": "effective masses", "method": {"name": "r²SCAN without spin–orbit coupling or phonons, as the bare bands' conductivity masses, averaged over each edge's carriers at 300 K", "program": "The DFT code and BoltzTraP2 26.3.1", "known_error": "Without spin–orbit coupling, masses in compounds of Tl, Pb, Bi, Po or At can be far off, and in our tests on two lead chalcogenides were about four times the measured ones or more."}, "notes": ["A carrier's mass is the harmonic mean over directions.", "The distance to the next band is the least at one k-point, among the states within 0.1 eV of the edge.", "Spin–orbit coupling on its heavy atoms can change the masses markedly.", "Coordinates of k are in the reciprocal axes of the conventional cell.", "The remaining notes are on the crystal's structure and ground state.", "The gap in r²SCAN is typically 20 to 30% too narrow, by our tests.", "With spin–orbit coupling a gap in r²SCAN is usually too narrow, so it needn't be nearer the real one than the gap without."], "structure": {"cell": {"a": 13.623, "b": 6.027, "c": 12.373, "beta": 106.72}, "sites": [["Pb", "4i", 0.0613, 0, 0.889], ["Pb", "4i", 0.2027, 0, 0.351], ["Pb", "4i", 0.3818, 0, 0.8866], ["O", "4g", 0, 0.2485, 0], ["O", "8j", 0.0717, 0.238, 0.2486], ["H", "8j", 0.0362, 0.3018, 0.2984], ["I", "4i", 0.1549, 0, 0.5942], ["I", "4i", 0.2879, 0, 0.1331]], "relaxed_in": "r²SCAN", "starting_structure": "a calculated one from the Open Quantum Materials Database"}, "values": {"electron_mass_mₑ": 0.45, "electron_masses_by_direction_mₑ": {"at 5° from c": 0.34, "along b": 0.37, "at 5° from the normal to the bc plane": 1.1}, "electron_density_of_states_mass_mₑ": 0.49, "effective_density_of_conduction_states_at_300_K_per_cm3": 8.7e+18, "conduction_bottom_at": "zone-boundary point k = (0, 0, 0.5)", "distance_to_the_next_conduction_band_eV": 0.49, "hole_mass_mₑ": 1.9, "hole_masses_by_direction_mₑ": {"along b": 0.84, "at 6° from a": 3.7, "at 6° from the normal to the ab plane": 9.1}, "hole_density_of_states_mass_mₑ": 4.8, "effective_density_of_valence_states_at_300_K_per_cm3": 2.6e+20, "valence_top_at": "near k = (0.08, 0.57, 0.03)", "distance_to_the_next_valence_band_eV": 0.02}, "ground_state": {"method": "r²SCAN", "program": "dft", "energy_above_hull_meV_per_atom": 15, "magnetic_order": "none"}, "run_times": {"this_property": ["r²SCAN single point with band energies, 6 runs (20 atoms, 24 k-points): from 14 s (bands at 36 k-points) to 80 s (bands at 268 k-points) on 16 vCPUs, summing to 3.7 min.", "r²SCAN single point with band energies (20 atoms, 24 k-points, bands at 1 k-point): 22 s on 4 vCPUs (AMD EPYC).", "BoltzTraP2, band interpolation and Boltzmann transport (20 atoms, 6 bands, 622 irreducible k-points): 17 s on 4 vCPUs (AMD EPYC).", "Together these used 62 vCPU-minutes."]}}